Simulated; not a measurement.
{"formula": "CuTiVS4", "space_group": "Pmma", "property": "band gap", "method": {"name": "HSE06, without phonons or spin–orbit coupling", "program": "dft", "known_error": "In our tests on 44 magnetic insulators of 3d metals, HSE06 missed the measured gap, mostly an edge of absorption, by 0.7 eV on average, and was usually too wide."}, "notes": ["The least direct gap is taken within one spin.", "HSE06 can open a false gap in a magnetic chalcogenide, pnictide or intermetallic compound of V, Cr, Fe, Co or Ni that is really a metal, or make a real gap far too wide: in one of our tests three times the measured one.", "The remaining notes are on the crystal's structure and ground state.", "Without a U, r²SCAN can turn an insulating sulfide or selenide with moments into a metal, as r²SCAN did GaV₄S₈ in our tests, though most such metals had no gap in HSE06 either.", "r²SCAN can give a metal moments that are too large, or that the real one lacks, and can choose the wrong order."], "caution": "Some of these results are doubtful; see the notes after them.", "values": {"band_gap_eV": 0.27, "gap_type": "between opposite spins", "valence_top_at": "Γ", "conduction_bottom_at": "Γ", "least_direct_gap_eV": 0.32, "least_direct_gap_at": "Γ"}, "structure": {"cell": {"a": 7.035, "b": 6.998, "c": 9.958}, "sites": [["Cu", "2e", 0.25, 0, 0.369], ["Cu", "2f", 0.25, 0.5, 0.1254], ["Ti", "2a", 0, 0, 0], ["Ti", "2d", 0, 0.5, 0.5], ["V", "4k", 0.25, 0.2651, 0.7483], ["S", "4i", 0.0176, 0, 0.7557], ["S", "4j", 0.0065, 0.5, 0.7445], ["S", "4k", 0.25, 0.241, 0.9942], ["S", "4k", 0.25, 0.2598, 0.5032]], "relaxed_in": "r²SCAN", "starting_structure": "a calculated one from the Materials Project"}, "ground_state": {"method": "r²SCAN", "program": "dft", "energy_above_hull_meV_per_atom": 0, "band_gap_eV": 0.0, "magnetic_order": "ferromagnetic", "kind_of_order_is_decided_in_this_method": false}, "notes_on_the_results": {"notes": ["The valence top is in the majority spin, and the conduction bottom in the other.", "HSE06's state is the lower of two that were found with the d or f orbitals filled differently, by 5 meV per atom.", "The remaining notes are on the crystal's structure and ground state.", "The crystal's relaxation began in space group Imma with 14 atoms in the primitive cell, and didn't keep that symmetry.", "The magnetic order is undecided, since the lowest states are too close to rank with confidence."]}, "run_times": {"this_property": ["HSE06 single point with band energies, 4 runs (28 atoms, 32 k-points, spin-polarised): from 2.8 min (bands at 8 k-points) to 3.2 min (bands at 7 k-points) on 32 vCPUs (AMD EPYC), summing to 12 min.", "PBEsol+U single point, 6 runs (28 atoms, 8 k-points, spin-polarised): 14 to 39 s each on 4 vCPUs (AMD EPYC), summing to 2.5 min.", "PBEsol+U search for the lowest filling of the orbitals (28 atoms, 8 k-points, spin-polarised, light settings): 14 min on 4 vCPUs (AMD EPYC).", "Together these used 7.6 vCPU-hours."]}}